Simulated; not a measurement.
{"formula": "Tl2Dy2ZrSe6", "space_group": "C2/m", "property": "refractive index and optical absorption", "method": {"name": "r²SCAN+rVV10 by independent particles, moved to HSE06's gap, without excitons, local fields, phonons or spin–orbit coupling", "program": "our DFT code", "known_error": "We have no test with 4f electrons held in the core, and in our tests on 54 other crystals with direct gaps over 1.2 eV, it missed the refractive index measured below the gap by 3% on average."}, "notes": ["If p, d or f levels of Tl form a band edge, spin–orbit coupling mixes them, which can brighten a weak or forbidden transition, though not one that parity forbids, and can shrink the spread between polarisations. The 4f electrons of Dy are held in the core, so every transition from or to them is missing, and the real crystal can absorb light below these onsets.", "The onsets share the error of HSE06's gap. In our tests on six semiconductors with 4f electrons in the core, HSE06's gap was narrower than the measured one, mostly an edge of absorption, by 0.35 eV on average and by up to 0.6.", "Coordinates of k are in the reciprocal axes of the conventional cell.", "The remaining notes are on the crystal's structure and ground state.", "Dy is calculated as trivalent, with its 4f electrons held in the core, so their moment and levels are left out. Its PAW file is pslibrary's, regenerated with an added f projector that was set by agreement with VASP.", "Without spin–orbit coupling, a narrow gap in r²SCAN+rVV10 of a compound of Sb, Te, Hg or Tl can be too wide as well as too narrow.", "The ground state's values with spin–orbit coupling are our DFT code's without it, plus the changes that VASP finds in r²SCAN, since our DFT code can't add it with our PAW files that hold 4f electrons in the core."], "caution": "Some of these results are doubtful; see the notes after them.", "values": {"refractive_index_at_long_wavelengths": 2.75, "electronic_permittivity": 7.58, "refractive_index_at_589_nm": 3.2, "refractive_index_at_589_nm_by_polarisation": {"nearly perpendicular to the bc plane": 3.06, "along b": 3.2, "at 7° from c": 3.32}, "birefringence_at_long_wavelengths": 0.058, "birefringence_at_589_nm": 0.258, "abbe_number": null, "onset_of_direct_absorption_at_1_per_μm_eV": 2.2, "onset_above_band_gap_eV": 0.71, "onset_of_direct_absorption_at_10_per_μm_eV": 2.72, "direct_absorption_at_589_nm_per_μm": 0, "efficiency_of_an_ideal_solar_cell_0.5_μm_thick_by_direct_absorption_percent": 11.6}, "structure": {"cell": {"a": 6.969, "b": 12.045, "c": 8.061, "beta": 107.25}, "sites": [["Tl", "4g", 0, 0.1698, 0], ["Dy", "4h", 0, 0.3326, 0.5], ["Zr", "2c", 0, 0, 0.5], ["Se", "4i", 0.2491, 0, 0.2959], ["Se", "8j", 0.2302, 0.1584, 0.7034]], "relaxed_in": "r²SCAN+rVV10", "starting_structure": "a calculated one from the Alexandria database"}, "ground_state": {"method": "r²SCAN+rVV10", "program": "our DFT code", "energy_above_hull_meV_per_atom": 18, "magnetic_order_without_4f_moments": "none"}, "notes_on_the_results": {"notes": ["Every transition is moved up by 0.41 eV, which makes the least direct gap 2.11 eV, as in HSE06. The band gap in HSE06 is 1.48 eV, and without phonons nothing is absorbed between the two.", "The transition across r²SCAN+rVV10's least direct gap, at the zone-boundary point k = (0, 0, 0.5), is weak: its Kane energy 2|p|²/m is 0.58 eV, as a mean over polarisations. The first transition at that point whose mean Kane energy is 1 eV or more lies 0.74 eV higher.", "Some polarisation reaches 1 per μm at 2.12 eV, and at 2.44 eV all of them do, a spread of 0.32 eV. The first polarisation lies nearly perpendicular to the ab plane and the last at 9° from a, 77° apart.", "Up to 9 eV, the mean ε₂, smoothed by 0.1 eV, has peaks of 9.9 at 3.2 eV and 11 at 5.2 eV.", "The mean index rises by 0.3756 from 656 to 486 nm, for an Abbe number of 5.9, which doesn't count, since the crystal absorbs at or near those wavelengths.", "Sunlight (AM1.5G) offers 29.6 mA/cm² above the band gap of 1.48 eV, of which a film 500 nm thick on a mirror, with no reflection at its front, absorbs 10.9 by direct transitions. With only the radiative loss of a perfect absorber with that gap, a film's efficiency would be 11.6%. With so indirect a gap a real film also absorbs with a phonon's help, as silicon does, and could be far more efficient.", "Spin–orbit coupling, which is left out, narrows the least direct gap by an estimated 0.07 eV, and may move the onsets by as much. The absorption at 589 nm could then be much stronger."]}, "run_times": {"this_property": ["Our DFT code, HSE06 single point with band energies (11 atoms, 48 k-points, bands at 5 k-points): 1.9 min on 16 vCPUs (AMD EPYC).", "Our DFT code, r²SCAN+rVV10 single point with independent-particle optics (11 atoms, 63 k-points, 151 bands, k·p interpolation between the k-points): 48 s on 4 vCPUs (AMD EPYC).", "Our DFT code, r²SCAN+rVV10 single point with independent-particle optics (11 atoms, 63 k-points, 1 k-point for the optics, 36 empty bands): 24 s on 4 vCPUs (AMD EPYC).", "Together these used 36 vCPU-minutes."]}}